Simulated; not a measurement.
{"formula": "Ca3NiMnO6", "space_group": "R-3c", "property": "surface energy and band edges", "of": {"face": "(0 2 -2 1)", "terminations": ["O, with CaNiO (out of CaNiO2) at 0.59 Å and O at 0.88 Å beneath it as cut", "O (out of CaNiO2), with O at 0.29 Å and Ca at 0.82 Å beneath it as cut"]}, "method": {"name": "r²SCAN+U (U = 2.4 eV on Ni and 1.7 eV on Mn) on a slab", "program": "dft"}, "notes": ["The cut isn't flat, but goes round some atoms.", "The cut breaks 23.4 Ca–O (2.35 to 2.66 Å), 5.9 Ni–O (2.13 Å) and 4.4 Mn–O (1.90 Å) bonds per nm², for the two new faces together.", "The slab's two sides differ, so its energy and stress are their means, and any pair of numbers is in the order of the terminations.", "With a U, the d or f electrons at a face may have several states, and no other was sought.", "The slab is bare and stoichiometric. A learned potential (PET-OMat) chose its cut.", "The remaining notes are on the crystal's structure and ground state.", "In our tests on oxides, the gap in r²SCAN with a U missed measured ones by 0.5 eV on average, and was about as often too wide as too narrow.", "r²SCAN+U can choose the wrong magnetic order, or give one to a crystal that really has none."], "caution": "Some of these results are doubtful; see the notes after them.", "structure": {"cell": {"a": 9.104, "c": 10.544}, "sites": [["Ca", "18e", 0.362, 0, 0.25], ["Ni", "6a", 0, 0, 0.25], ["Mn", "6b", 0, 0, 0], ["O", "36f", 0.0302, 0.1799, 0.3916]], "relaxed_in": "r²SCAN+U (U = 2.4 eV on Ni and 1.7 eV on Mn)", "starting_structure": "a calculated one from the Materials Project", "slab": {"atoms": 110, "thickness_A": 18.5, "surface_cell": {"a": 8.78, "b": 8.78, "gamma": 117.5}}}, "values": {"mean_surface_energy_J_per_m2": null, "ionisation_energy_eV": null, "electron_affinity_eV": null}, "ground_state": {"method": "r²SCAN+U", "program": "dft", "energy_above_hull_meV_per_atom": 2, "magnetic_order": "ferrimagnetic", "kind_of_order_is_decided_in_this_method": false}, "notes_on_the_results": {"notes": ["As cut, the slab has an electric field inside, from a polar cut or from charge that passes between its sides, and it wasn't relaxed. Another termination of this face needn't have one. Such a field tilts a slab's levels, and makes its energy depend on its thickness. So its figures are unreliable, and none is given as a value.", "The remaining notes are on the crystal's structure and ground state.", "The magnetic order is undecided, since the lowest states are too close to rank with confidence.", "The gap depends on the order: in r²SCAN+U and on the same k-points, another state, with opposed spins and no net moment, has a gap that is 0.09 eV wider."], "on_the_method": {"known_error": "None applies, since it gives no value."}}, "run_times": {"this_property": ["The learned potential PET-OMat, first guess at the structure, which DFT may not use (22 atoms): 9 s on 4 vCPUs (AMD EPYC).", "The learned potential PET-OMat, screening and relaxations of candidate slabs, 4 runs: from 65 s (at most 96 atoms, 1 face) to 3.2 min (at most 96 atoms, 9 faces) on 16 vCPUs (Intel Xeon), summing to 7.8 min.", "r²SCAN+U relaxation in a fixed cell, 9 runs (spin-polarised): from 45 s (22 atoms, 72 k-points, 5 steps) to 6.0 min (110 atoms, 4 k-points, cell with vacuum, 7 steps) on 16 vCPUs (AMD EPYC), summing to 22 min.", "r²SCAN+U single point, 3 runs (22 atoms, spin-polarised): from 22 s (4×4×4 k-mesh) to 39 s (72 k-points) on 4 vCPUs (AMD EPYC), summing to 95 s.", "r²SCAN+U single point, 13 runs (spin-polarised): from 34 s (44 atoms, 4 k-points, cell with vacuum) to 10 min (110 atoms, 9 k-points, cell with vacuum) on 16 vCPUs (AMD EPYC), summing to 36 min.", "r²SCAN+U single point (110 atoms, 49 k-points, spin-polarised, cell with vacuum): 23 min on 32 vCPUs (AMD EPYC).", "r²SCAN+U single point with band energies, 3 runs (bands at 20 k-points, spin-polarised, cell with vacuum): from 4.0 min (66 atoms, 16 k-points) to 11 min (110 atoms, 9 k-points) on 16 vCPUs (AMD EPYC), summing to 24 min.", "r²SCAN+U single point with band energies (22 atoms, 32 k-points, bands at 1 k-point, spin-polarised): 18 s on 4 vCPUs (AMD EPYC).", "HSE06 single point with band energies (22 atoms, 32 k-points, bands at 1 k-point, spin-polarised): 59 s on 16 vCPUs (AMD EPYC).", "HSE06 single point, 2 runs (4 k-points, spin-polarised, cell with vacuum): 35 min (44 atoms) and 1.9 h (66 atoms) on 16 vCPUs (AMD EPYC).", "HSE06 single point (66 atoms, 4 k-points, spin-polarised, cell with vacuum): 2.4 h on 32 vCPUs (AMD EPYC).", "Together these used 153 vCPU-hours.", "These runs were for 4 cuts of its faces together."]}}